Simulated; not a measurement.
{"formula": "Sn2TeI2", "space_group": "R-3m", "property": "Mössbauer parameters", "of": {"nucleus": "119Sn"}, "method": {"name": "r²SCAN+rVV10", "program": "dft", "known_error": "In our tests its isomer shifts missed 27 measured ones by 0.12 mm/s on average, and its splittings were typically a quarter off, and too large for tin(II)."}, "notes": ["The parameters are for atoms at rest. Velocities are for the γ ray of 23.87 keV. The splitting has the sign of eQVzz, for the excited level's tabulated quadrupole moment Q of −132 mb (Stone, IAEA, INDC(NDS)-0833, 2021).", "The isomer shift is against CaSnO₃ or SnO₂, from the density at the nucleus by a straight line that is fitted to the measured shifts of 27 sites. How well it ranks similar crystals hasn't been tested.", "Spin–orbit coupling is left out, which can move the gradients at and beside Sn, Te and I. In our tests it moved some heavy elements' by next to nothing, and Bi's in Bi₂Se₃ by over half.", "The remaining notes are on the crystal's structure and ground state.", "With spin–orbit coupling a gap in r²SCAN+rVV10 is usually too narrow, so it needn't be nearer the real one than the gap without."], "caution": "The crystal's structure or ground state is in some doubt; see the notes after the results.", "structure": {"cell": {"a": 4.474, "c": 32.076}, "sites": [["Sn", "6c", 0, 0, 0.3907], ["Te", "3a", 0, 0, 0], ["I", "6c", 0, 0, 0.2178]], "relaxed_in": "r²SCAN+rVV10", "starting_structure": "a calculated one, made by putting other elements into a structure from the Materials Project or the Crystallography Open Database and relaxing it with the learned potential PET-OMat"}, "values": {"sites": {"Sn": {"isomer_shift_mm_per_s": 3.82, "quadrupole_splitting_mm_per_s": -0.06, "Vzz_1e21_V_per_m2": 0.71, "asymmetry": 0, "Vzz_axis": "along c"}}}, "ground_state": {"method": "r²SCAN+rVV10", "program": "dft", "energy_above_hull_meV_per_atom": 13, "magnetic_order": "none"}, "notes_on_the_results": {"notes": ["By Löwdin's projections, Sn's valence shell holds 1.94 s and 1.80 p electrons, of which the p orbital along the axis of Vzz holds 0.59 electrons, and the two across it 0.60 each on average. These counts move charge from anions to cations, so they compare only between sites with like neighbours, and to about 0.03 electron. In our tests an imbalance of under 0.2 electron followed the gradient poorly. In a few test crystals an s electron was worth about +3.6 mm/s of shift, and a p electron −0.4.", "The remaining notes are on the crystal's structure and ground state.", "At its size, the gap in r²SCAN+rVV10 is typically 20 to 40% too narrow, by our tests, and can be under half the real one."]}, "run_times": {"this_property": ["r²SCAN+rVV10 single point with electric field gradients (5 atoms, 338 k-points): 17 s on 4 vCPUs (Intel Xeon).", "r²SCAN+rVV10 single point (5 atoms, 338 k-points): 18 s on 4 vCPUs (Intel Xeon).", "Together these used 2.3 vCPU-minutes."]}}